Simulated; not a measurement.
{"formula": "Pt2Ag8Au", "space_group": "C2/m", "property": "Bader charges", "method": {"name": "r²SCAN, with Bader's analysis of the density", "program": "our DFT code", "known_error": "In our tests on over 100 crystals, our DFT code's and VASP's mean charges of an element differed by 0.01 e in the median, and by about 0.3 e at most, in perchlorates, where our DFT code's match a calculation with all the electrons."}, "notes": ["Sites are numbered by element in the order of the structure's list, and are given only where an element's atoms differ by 0.05 e or more.", "A Bader charge is not an oxidation state: in a salt it's usually smaller, and in an alloy it also counts how the atoms share the space.", "Our own script averages the atoms' charges, and gives any maximum of the density on a bond between two like atoms of a non-metal or metalloid to those atoms.", "Electrons between the atoms, as in an electride, count as an atom's unless the density has a maximum there.", "The values leave out spin–orbit coupling."], "values": {"mean_charges_e": {"Pt": -0.39, "Ag": 0.14, "Au": -0.33}, "charges_of_unlike_sites_e": {"Ag1": 0.14, "Ag2": 0.14, "Ag3": 0.17, "Ag4": 0.12}, "mean_basin_volumes_Å3": {"Pt": 18.8, "Ag": 16.0, "Au": 19.6}}, "structure": {"cell": {"a": 14.686, "b": 4.08, "c": 6.387, "beta": 104.61}, "sites": [["Pt", "4i", 0.2716, 0, 0.369], ["Ag", "4i", 0.0927, 0, 0.4583], ["Ag", "4i", 0.184, 0, 0.9105], ["Ag", "4i", 0.3626, 0, 0.8136], ["Ag", "4i", 0.4519, 0, 0.2721], ["Au", "2a", 0, 0, 0]], "relaxed_in": "r²SCAN", "starting_structure": "a calculated one from the Alexandria database"}, "ground_state": {"method": "r²SCAN", "program": "our DFT code", "energy_above_hull_meV_per_atom": 24, "magnetic_order": "none"}, "run_times": {"this_property": ["Our DFT code, r²SCAN single point with Bader charges (11 atoms, 540 k-points): 13 s on 16 vCPUs (AMD EPYC)."]}}